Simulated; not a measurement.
{"formula": "SrPdZn", "space_group": "P6_3/mmc", "property": "Bader charges", "method": {"name": "r²SCAN, with Bader's analysis of the density", "program": "our DFT code", "known_error": "In our tests on over 100 crystals, our DFT code's and VASP's mean charges of an element differed by 0.01 e in the median, and by about 0.3 e at most, in perchlorates, where our DFT code's match a calculation with all the electrons."}, "notes": ["A Bader charge is not an oxidation state: in a salt it's usually smaller, and in an alloy it also counts how the atoms share the space.", "Our own script averages the atoms' charges, and gives any maximum of the density on a bond between two like atoms of a non-metal or metalloid to those atoms.", "Electrons between the atoms, as in an electride, count as an atom's unless the density has a maximum there."], "values": {"mean_charges_e": {"Sr": 1.37, "Pd": -1.2, "Zn": -0.18}, "mean_basin_volumes_Å3": {"Sr": 19.9, "Pd": 30.4, "Zn": 21.5}}, "structure": {"cell": {"a": 4.384, "c": 8.633}, "sites": [["Sr", "2a", 0, 0, 0], ["Pd", "2c", "1/3", "2/3", 0.25], ["Zn", "2d", "1/3", "2/3", 0.75]], "relaxed_in": "r²SCAN", "starting_structure": "a calculated one from the Alexandria database"}, "ground_state": {"method": "r²SCAN", "program": "our DFT code", "energy_above_hull_meV_per_atom": 0, "magnetic_order": "none"}, "run_times": {"this_property": ["Our DFT code, r²SCAN single point with Bader charges (6 atoms, 726 k-points): 13 s on 4 vCPUs (AMD EPYC)."]}}